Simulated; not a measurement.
{"material": "GaN with Ca on 8.33% of the cation sites and Si on 8.33% of the cation sites, stress-free", "series": ["Wurtzites with 4 Ca on cation sites and 4 Si on cation sites, in a cell of 48 formula units, stress-free: the host changes", "GaN with 4 X on cation sites and 4 Si on cation sites, in a cell of 48 formula units, stress-free: the element X changes", "GaN with 4 Ca on cation sites and 4 X on cation sites, in a cell of 48 formula units, stress-free: the element X changes", "GaN with n Ca on cation sites and n Si on cation sites, in a cell of 48 formula units, stress-free: the number n changes"], "method": "Plane-wave PAW DFT in our DFT code, with static nuclei, in a neutral periodic cell of 48 formula units, Ga40Ca4Si4N48. Structures were searched with the learned potential PET-MAD, which also proposed the steps, and relaxed on r²SCAN+rVV10's forces at the k-point (¼, ¼, ¼). Values in r²SCAN, PBEsol and LDA are each relaxed again in that functional, on its own lattice, and HSE06's are single points on the r²SCAN+rVV10 structures. Energies, gaps and charges are taken on four k-points that include Γ, after a search for lower electronic states, which also tries spin in the main method, and in the others if the gap is narrow. A gap is between the last filled and the first empty level there, a defect's included. The smooth cutoff is centred at 570 eV, or 510 eV in HSE06. The cell's size and c/a are free, and it keeps its hexagonal or cubic shape. The cations are in one fixed quasi-random arrangement. Coordinations are Hoppe's effective ones, with their weighted bond lengths. The layered structure is the wurtzite's own cell, relaxed with each column's mean buckling held at zero, so it needn't be a minimum. Rock salt and zinc blende have a quasi-random arrangement of their own. Two cells' levels are lined up by the mean electrostatic potential at their N atoms. There is no vibrational, surface or interface energy.", "known_errors": ["The checks against measurements give mean differences, for r²SCAN+rVV10 unless another method is named. Our marks were set beforehand. A value's is in brackets, and changes between compositions or stresses have to be within 50% of their size, with 80% going the right way.", "The lattice constant a, against AlScN and GaScN films: 0.8% off on 13 values (mark 1%); the changes are 31% off; 9 of 9 go the right way. This met our marks.", "The ratio c/a, against AlScN, AlBN, GaScN and ZnMgO films: 0.9% off on 20 values (mark 1.5%); the changes are 33% off; 12 of 12 go the right way. This met our marks.", "The HSE06 gap, against AlScN, AlBN, AlYN and ZnMgO films: 12% off on 13 values (mark 10%); the changes are 39% off; 7 of 8 go the right way. This missed our marks.", "The dopant's share past which rock salt is lower than wurtzite, against where it first appears in films: 33% off on 4 values (mark 25%). This missed our marks. It's 49% against 35 to 40% in AlScN, 37% against 58% in ZnMgO, and 19% against 30% in AlCrN.", "Other dopants weren't checked, nor the effects of vacancies or strain.", "VASP's r²SCAN+rVV10 differs by 1% on 7 energies (of 339 meV per formula unit on average).", "In undoped crystals, on 33 energies (of 350 meV per formula unit on average), the differences from the RPA are 3% for r²SCAN+rVV10, 5% for r²SCAN, 9% for PBEsol, 6% for LDA and 4% for HSE06.", "A doped cell's stress-free phases are searched twice, the second time harder. So a lower form may remain.", "Another quasi-random arrangement of the dopants changed 36 energies between phases by 5% on average, and 27 meV per formula unit at most."], "energy_over_the_wurtzite_phase_meV_per_formula_unit": {"layered hexagonal (held flat)": {"r²SCAN+rVV10": 429.1, "r²SCAN": 438.0, "PBEsol": 397.4, "LDA": 409.2, "HSE06": 435.8, "methods_agree_on_the_sign": "yes"}, "rock salt": {"r²SCAN+rVV10": 711.8, "r²SCAN": 762.0, "PBEsol": 661.2, "LDA": 671.7, "HSE06": 772.0, "methods_agree_on_the_sign": "yes"}, "zinc blende": {"r²SCAN+rVV10": -4.2, "r²SCAN": -3.6, "PBEsol": -5.2, "LDA": -6.6, "HSE06": 0.2, "methods_agree_on_the_sign": "too close to tell"}}, "lowest_of_these": {"r²SCAN+rVV10": "zinc blende", "r²SCAN": "zinc blende", "PBEsol": "zinc blende", "LDA": "zinc blende", "HSE06": "wurtzite or zinc blende (within 2 meV)"}, "changes": {"from": "GaN, stress-free", "the layered hexagonal (held flat) phase's energy over the wurtzite phase's, in meV per formula unit": {"r²SCAN+rVV10": -61.1, "r²SCAN": -57.4, "PBEsol": -70.7, "LDA": -77.8, "HSE06": -53.9, "methods_agree_on_the_sign": "yes"}, "the rock salt phase's energy over the wurtzite phase's, in meV per formula unit": {"r²SCAN+rVV10": -179.5, "r²SCAN": -185.1, "PBEsol": -199.3, "LDA": -208.9, "HSE06": -183.1, "methods_agree_on_the_sign": "yes"}, "the zinc blende phase's energy over the wurtzite phase's, in meV per formula unit": {"r²SCAN+rVV10": -17.9, "r²SCAN": -17.6, "PBEsol": -16.8, "LDA": -17.4, "HSE06": -18.7, "methods_agree_on_the_sign": "yes"}, "the wurtzite phase's gap, in eV": {"r²SCAN+rVV10": -0.35, "r²SCAN": -0.34, "PBEsol": -0.33, "LDA": -0.35, "HSE06": -0.32, "methods_agree_on_the_sign": "yes"}, "the wurtzite phase's last filled and first empty levels, in eV": {"HSE06": [0.13, -0.19]}}, "phases": {"wurtzite": {"search": "PET-MAD relaxed 51 starts, of which 51 kept this phase, and r²SCAN+rVV10 refined 2.", "r²SCAN+rVV10": {"a_A": 3.201, "c_A": 5.211, "c_over_a": 1.628, "mean_u": 0.3769, "least_and_most_buckling_of_a_column_A": [0.47, 0.77], "volume_per_cation_site_A3": 23.12, "by_element": {"Ga": {"coordination": 3.9, "bond_A": 1.944, "bader_charge_e": 1.66}, "Ca": {"coordination": 4.0, "bond_A": 2.232, "bader_charge_e": 1.44}, "Si": {"coordination": 3.9, "bond_A": 1.79, "bader_charge_e": 3.12}, "N": {"coordination": 3.7, "bond_A": 1.928, "bader_charge_e": -1.76}}}, "r²SCAN": {"a_A": 3.208, "c_A": 5.222}, "PBEsol": {"a_A": 3.206, "c_A": 5.219}, "LDA": {"a_A": 3.176, "c_A": 5.173}, "gap_eV": {"r²SCAN+rVV10": 2.02, "r²SCAN": 2.02, "PBEsol": 1.56, "LDA": 1.78, "HSE06": 2.94}}, "layered hexagonal (held flat)": {"r²SCAN+rVV10": {"a_A": 3.361, "c_A": 4.574, "c_over_a": 1.361, "mean_u": 0.5, "least_and_most_buckling_of_a_column_A": [0.0, 0.0], "volume_per_cation_site_A3": 22.37, "by_element": {"Ga": {"coordination": 3.8, "bond_A": 1.969, "bader_charge_e": 1.69}, "Ca": {"coordination": 4.6, "bond_A": 2.241, "bader_charge_e": 1.42}, "Si": {"coordination": 4.4, "bond_A": 1.855, "bader_charge_e": 3.11}, "N": {"coordination": 3.7, "bond_A": 1.96, "bader_charge_e": -1.78}}}, "r²SCAN": {"a_A": 3.363, "c_A": 4.607}, "PBEsol": {"a_A": 3.368, "c_A": 4.578}, "LDA": {"a_A": 3.338, "c_A": 4.532}, "gap_eV": {"r²SCAN+rVV10": 1.85, "r²SCAN": 1.82, "PBEsol": 1.4, "LDA": 1.65, "HSE06": 2.66}, "last_filled_and_first_empty_levels'_shifts_from_the_wurtzite_phase_eV": {"HSE06": [0.24, -0.04]}}, "rock salt": {"search": "PET-MAD relaxed 67 starts, of which 60 kept this phase, and r²SCAN+rVV10 refined 9.", "r²SCAN+rVV10": {"a_A": 4.262, "volume_per_cation_site_A3": 19.35, "by_element": {"Ga": {"coordination": 5.5, "bond_A": 2.096, "bader_charge_e": 1.72}, "Si": {"coordination": 5.4, "bond_A": 1.919, "bader_charge_e": 3.08}, "Ca": {"coordination": 6.0, "bond_A": 2.316, "bader_charge_e": 1.44}, "N": {"coordination": 5.3, "bond_A": 2.081, "bader_charge_e": -1.81}}}, "r²SCAN": {"a_A": 4.283}, "PBEsol": {"a_A": 4.27}, "LDA": {"a_A": 4.228}, "gap_eV": {"r²SCAN+rVV10": 1.88, "r²SCAN": 1.92, "PBEsol": 1.33, "LDA": 1.35, "HSE06": 2.62}, "last_filled_and_first_empty_levels'_shifts_from_the_wurtzite_phase_eV": {"HSE06": [0.02, -0.3]}}, "zinc blende": {"search": "PET-MAD relaxed 51 starts, of which 51 kept this phase, and r²SCAN+rVV10 refined 2.", "r²SCAN+rVV10": {"a_A": 4.519, "volume_per_cation_site_A3": 23.08, "by_element": {"Ga": {"coordination": 3.9, "bond_A": 1.947, "bader_charge_e": 1.64}, "Si": {"coordination": 3.9, "bond_A": 1.778, "bader_charge_e": 3.12}, "Ca": {"coordination": 4.0, "bond_A": 2.23, "bader_charge_e": 1.44}, "N": {"coordination": 3.7, "bond_A": 1.929, "bader_charge_e": -1.75}}}, "r²SCAN": {"a_A": 4.529}, "PBEsol": {"a_A": 4.527}, "LDA": {"a_A": 4.485}, "gap_eV": {"r²SCAN+rVV10": 1.79, "r²SCAN": 1.78, "PBEsol": 1.35, "LDA": 1.57, "HSE06": 2.7}, "last_filled_and_first_empty_levels'_shifts_from_the_wurtzite_phase_eV": {"HSE06": [0.13, -0.11]}}}, "r²SCAN+rVV10_structure_of_the_wurtzite_phase": {"cell_A": [[9.603, 0.0, 0.0], [0.0, 11.088, 0.0], [0.0, 0.0, 10.422]], "fractional_positions": {"Ga": "0.9993 0.9986 0.0000; 0.1658 0.2489 0.9960; 0.9998 0.1684 0.2491; 0.1624 0.4138 0.2520; 0.0002 0.9996 0.5007; 0.1673 0.2537 0.5008; 0.9971 0.1682 0.7492; 0.1670 0.4146 0.7425; 0.0027 0.4986 0.9968; 0.1684 0.7493 0.0054; 0.9973 0.6629 0.2532; 0.1655 0.9161 0.2497; 0.9998 0.5010 0.5017; 0.1559 0.7506 0.4991; 0.9990 0.6673 0.7502; 0.1600 0.9170 0.7562; 0.3327 0.9956 0.9965; 0.4998 0.2560 0.0041; 0.3319 0.1692 0.2457; 0.4985 0.4175 0.2498; 0.4953 0.2516 0.4969; 0.3330 0.1599 0.7536; 0.3287 0.5010 0.0103; 0.4981 0.7420 0.0037; 0.5056 0.9196 0.2522; 0.5095 0.7481 0.4949; 0.5005 0.9128 0.7523; 0.8321 0.2587 0.9959; 0.6660 0.1685 0.2549; 0.6678 0.9985 0.5044; 0.8340 0.2490 0.4979; 0.6665 0.1693 0.7434; 0.8360 0.4194 0.7471; 0.6698 0.5022 0.0021; 0.8350 0.7473 0.9975; 0.8303 0.9191 0.2568; 0.6691 0.5018 0.4961; 0.8349 0.7513 0.5012; 0.6733 0.6688 0.7460; 0.8399 0.9141 0.7479", "Ca": "0.3337 0.0041 0.5022; 0.5017 0.4111 0.7542; 0.3333 0.6702 0.7497; 0.6681 0.0060 0.9863", "Si": "0.3338 0.6598 0.2547; 0.3282 0.4973 0.4935; 0.8356 0.4183 0.2515; 0.6701 0.6631 0.2540", "N": "0.9965 0.0003 0.1883; 0.1637 0.2524 0.1836; 0.0011 0.1690 0.4361; 0.1716 0.4251 0.4366; 0.9998 0.0054 0.6875; 0.1655 0.2470 0.6889; 0.9958 0.1679 0.9393; 0.1691 0.4160 0.9360; 0.9872 0.4929 0.1924; 0.1798 0.7382 0.2000; 0.9946 0.6620 0.4364; 0.1470 0.9061 0.4283; 0.0018 0.4996 0.6873; 0.1442 0.7611 0.6799; 0.0037 0.6634 0.9437; 0.1635 0.9143 0.9473; 0.3349 0.9975 0.1897; 0.5021 0.2526 0.1921; 0.3291 0.1921 0.4242; 0.4896 0.4283 0.4395; 0.3294 0.9935 0.7155; 0.4953 0.2253 0.6751; 0.3351 0.1678 0.9438; 0.4980 0.4253 0.9739; 0.3276 0.5087 0.2021; 0.5029 0.7258 0.2033; 0.3327 0.6528 0.4283; 0.5193 0.9050 0.4310; 0.3166 0.4909 0.6534; 0.5241 0.7567 0.6739; 0.3302 0.6626 0.9644; 0.4823 0.8981 0.9378; 0.6699 0.0039 0.2017; 0.8310 0.2684 0.1919; 0.6664 0.1694 0.4405; 0.8352 0.4156 0.4216; 0.6713 0.9995 0.6955; 0.8347 0.2546 0.6833; 0.6650 0.1996 0.9254; 0.8358 0.4238 0.9367; 0.6840 0.5067 0.2021; 0.8185 0.7430 0.1935; 0.6733 0.6634 0.4214; 0.8341 0.9169 0.4430; 0.6874 0.5096 0.6754; 0.8369 0.7496 0.6862; 0.6674 0.6653 0.9387; 0.8556 0.9027 0.9304"}}, "run_times": ["one phase's search with PET-MAD, and its r²SCAN+rVV10 relaxations in our DFT code, 6 runs (96 atoms): 80 to 596 s each on 8 vCPUs (AMD EPYC, Intel Xeon).", "one route's r²SCAN+rVV10 relaxations and elastic bands in our DFT code, with starts and steps from PET-MAD (96 atoms): 2,066 s on 8 vCPUs (Intel Xeon).", "r²SCAN+rVV10 single points in our DFT code, with a search for lower electronic states and Bader charges (96 atoms): 650 s on 8 vCPUs (Intel Xeon).", "the phases, bands and saddle relaxed again in r²SCAN, in our DFT code, with steps from PET-MAD (96 atoms): 519 s on 8 vCPUs (AMD EPYC).", "r²SCAN single points in our DFT code, with a search for lower electronic states (96 atoms): 117 s on 8 vCPUs (AMD EPYC).", "the phases, bands and saddle relaxed again in PBEsol, in our DFT code, with steps from PET-MAD (96 atoms): 743 s on 8 vCPUs (Intel Xeon).", "PBEsol single points in our DFT code, with a search for lower electronic states (96 atoms): 121 s on 8 vCPUs (Intel Xeon).", "the phases, bands and saddle relaxed again in LDA, in our DFT code, with steps from PET-MAD (96 atoms): 397 s on 8 vCPUs (Intel Xeon).", "LDA single points in our DFT code, with a search for lower electronic states (96 atoms): 192 s on 8 vCPUs (Intel Xeon).", "HSE06 single points in our DFT code, with a search for lower electronic states (96 atoms): 2,131 s on 16 vCPUs (Intel Xeon)."]}